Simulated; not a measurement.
{"formula": "Ag8GeS6", "space_group": "Pna2_1", "property": "relaxed structure and ground state", "method": {"name": "optB88-vdW", "program": "VASP 6.6.1", "in_general": "The crystal is relaxed with density functional theory in VASP, a plane-wave PAW code, using optB88-vdW, a nonlocal van der Waals functional, with spin. DFT starts from a learned potential's guess (PET-MAD or PET-OMat) where that lies near the starting structure, and from the starting structure too where the guess goes far. A few collinear magnetic orders are tried wherever a moment survives, and the relaxation keeps the starting symmetry unless such an order lowers it. All this is at 0 K, for perfectly ordered crystals, without zero-point energy, spin–orbit coupling or a Hubbard U. VASP gives the energies, forces and stresses, and our own optimiser moves the atoms and the cell, with the stress corrected for the finite cutoff."}, "values": {"volume_Å3_per_atom": 20.43, "density_g_per_cm3": 6.11, "formation_energy_eV_per_atom": -0.165, "band_gap_eV": 0.53, "least_direct_gap_eV": 0.53, "magnetic_order": "none"}, "structure": {"cell": {"a": 15.289, "b": 7.518, "c": 10.666}, "sites": [["Ag", "4a", 0.0133, 0.0225, 0], ["Ag", "4a", 0.0593, 0.2397, 0.2203], ["Ag", "4a", 0.0675, 0.5811, 0.899], ["Ag", "4a", 0.0933, 0.6188, 0.5785], ["Ag", "4a", 0.1327, 0.2816, 0.752], ["Ag", "4a", 0.2219, 0.0116, 0.9669], ["Ag", "4a", 0.233, 0.8836, 0.5716], ["Ag", "4a", 0.2408, 0.6429, 0.7907], ["Ge", "4a", 0.1232, 0.737, 0.2333], ["S", "4a", 0.0037, 0.7285, 0.111], ["S", "4a", 0.1145, 0.837, 0.752], ["S", "4a", 0.1188, 0.2774, -0.011], ["S", "4a", 0.1218, 0.4985, 0.3616], ["S", "4a", 0.1276, 0.9801, 0.3583], ["S", "4a", 0.2407, 0.7332, 0.1073]], "relaxed_in": "optB88-vdW", "starting_structure": "a measured one from the Crystallography Open Database", "before_relaxation": {"space_group": "Pna2_1", "cell": {"a": 15.149, "b": 7.476, "c": 10.589}, "sites": [["Ag", "4a", 0.0169, 0.0104, 0], ["Ag", "4a", 0.0622, 0.2257, 0.2348], ["Ag", "4a", 0.0677, 0.5617, 0.9165], ["Ag", "4a", 0.0813, 0.5908, 0.5939], ["Ag", "4a", 0.127, 0.2231, 0.7741], ["Ag", "4a", 0.2237, 0, 0.9797], ["Ag", "4a", 0.2273, 0.8842, 0.5822], ["Ag", "4a", 0.2412, 0.6277, 0.8034], ["Ge", "4a", 0.1243, 0.7285, 0.2495], ["S", "4a", 0.0046, 0.73, 0.1295], ["S", "4a", 0.1136, 0.8131, 0.763], ["S", "4a", 0.1224, 0.2668, 0.009], ["S", "4a", 0.1225, 0.49, 0.3725], ["S", "4a", 0.1274, 0.9684, 0.3741], ["S", "4a", 0.2418, 0.7335, 0.1275]]}}, "measured": ["Measured at an unlisted temperature: a = 15.149 Å, b = 7.476 Å and c = 10.589 Å (Eulenberger, Monatshefte für Chemie - Chemical Monthly, 1977; COD 9009692). The relaxed volume is 2.2% larger. In the measured cell, the relaxed fractional coordinates put the farthest atom 0.45 Å from its measured place. One Ag atom's 3 nearest Ag in the measured crystal lie at a mean of 3.10 Å, and in the relaxed one the same atoms lie at a mean of 2.99 Å. Either the calculation or the measurement may be at fault, since published coordinates are often much less sure than the cell."], "notes_on_the_results": {"notes": ["Relaxed Ag₈GeS₆: space group Pna2_1, 60 atoms in the primitive cell, 20.43 Å³ per atom, 6.11 g/cm³", "Neighbours: Ag1 has 4 S (2 at 2.51, 1 at 2.63 and 1 at 3.37 Å) and 3 Ag (1 at 2.95, 1 at 3.21 and 1 at 3.26 Å) [AgS₄, with angles of 86 to 137°; 1 more S at 3.49 Å]. Ag2 has 4 S (2 at 2.64, 1 at 2.66 and 1 at 2.74 Å) and 4 Ag at 2.95 to 3.23 Å. Ag3 and Ag7 have 4 S at 2.56 to 2.98 Å and 3 Ag at 2.92 to 3.09 Å [AgS₄, with angles of 81 to 144°]. Ag4 has 3 S (1 at 2.49, 1 at 2.52 and 1 at 3.02 Å, the nearest two 153° apart) and 6 Ag at 2.92 to 3.26 Å [1 more S at 3.47 Å]. Ag5 has 4 S (3 at 2.50 to 2.57 and 1 at 3.35 Å) and 4 Ag at 2.92 to 3.35 Å. Ag6 has 4 S (3 at 2.56 to 2.64 and 1 at 3.11 Å) and 3 Ag (1 at 3.09, 1 at 3.17 and 1 at 3.21 Å) [AgS₄, with angles of 94 to 130°]. Ag8 has 2 S at 2.45 and 2.46 Å (171° apart) and 5 Ag at 2.93 to 3.23 Å. Ge has 4 S (1 at 2.24, 1 at 2.25 and 2 at 2.26 Å) [GeS₄ tetrahedron, angles 107 to 113°]. S1 and S5 have 1 Ge at 2.25 to 2.26 Å and 4 Ag at 2.46 to 3.02 Å. S2 has 8 Ag (5 at 2.45 to 2.74 and 3 at 3.11 to 3.37 Å). S3 has 6 Ag at 2.51 to 2.64 Å. S4 has 1 Ge at 2.26 Å and 4 Ag (1 at 2.52, 2 at 2.64 and 1 at 2.98 Å). S6 has 1 Ge at 2.24 Å and 3 Ag (1 at 2.50, 1 at 2.59 and 1 at 2.69 Å). The shortest Ag–Ge distance is 3.69 Å.", "DFT ends in this structure both from the starting structure and from a learned potential's guess.", "Formation energy: −0.165 eV per atom, from fcc Ag (space group Fm-3m), Ge (space group Fd-3m) and orthorhombic S₈ (space group Fddd).", "Magnetism: no moments survive from a start with parallel spins.", "Band gap (optB88-vdW): 0.53 eV, direct, at Γ."]}, "run_times": {"this_calculation": ["The learned potential PET-MAD, first guess at the structure, which DFT may not use (60 atoms): 21 s on 4 vCPUs (AMD EPYC).", "VASP, optB88-vdW single point, 5 runs (60 atoms): from 13 min (4 k-points, spin-polarised, light settings) to 75 min (32 k-points) on 32 vCPUs, summing to 2.8 h.", "The learned potential PET-OMat, finite-difference Hessian to precondition DFT's relaxation, 2 runs (60 atoms): 21 to 24 s each on 4 vCPUs (AMD EPYC).", "VASP, optB88-vdW relaxation, 2 runs (60 atoms): 59 min (4 k-points, 9 steps) and 5.0 h (12 k-points, 7 steps) on 32 vCPUs.", "VASP, optB88-vdW single point with band energies (60 atoms, 16 k-points, bands at 46 k-points): 94 min on 32 vCPUs (AMD EPYC).", "Together these used 333 vCPU-hours."]}}